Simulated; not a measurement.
{"formula": "SnC2O4", "space_group": "C2/c", "property": "a calculation that gave no result", "of": {"calculation": "a search for hops in a learned potential", "settings": {"ion": "O", "by": "interstitial"}}, "method": {"name": "a search for hops in a learned potential, for the crystal as relaxed in r²SCAN+rVV10", "program": "UPET 0.3.1, and the DFT code"}, "notes": ["The remaining notes are on the crystal's structure and ground state.", "The gap in r²SCAN+rVV10 is typically 20 to 30% too narrow, by our tests."], "structure": {"cell": {"a": 10.261, "b": 5.421, "c": 8.166, "beta": 124.76}, "sites": [["Sn", "4e", 0, 0.1245, 0.25], ["C", "8f", 0.1975, 0.2979, 0.0327], ["O", "8f", 0.066, 0.1904, 0.9596], ["O", "8f", 0.2482, 0.4735, 0.152]], "relaxed_in": "r²SCAN+rVV10", "starting_structure": "a calculated one from the Materials Project"}, "ground_state": {"method": "r²SCAN+rVV10", "program": "dft", "energy_above_hull_meV_per_atom": 170, "magnetic_order": "none"}, "notes_on_the_results": {"notes": ["No barrier is given for interstitial O, since the search in the learned potential failed to reach the saddle of a hop that may decide the barrier, and a second search, in PET-OMat, gave no sound path either. So DFT had no sound path to calculate. The search ran in the learned potential PET-MAD, in a supercell of 56 atoms that repeats every 9.8 Å, with the crystal's lattice held. The interstitial and its saddles were then relaxed again in a cell of 224 atoms (14.9 Å), whose energies are given. The potential has no notion of charge. The interstitial is a pair of O atoms 2.20 Å apart that share one O2 site. Energies are counted from the interstitial's lowest form. The lowest hops are one in which 3 atoms move together, by 1.59, 1.18 and 1.18 Å, with its saddle at 0.37 eV; one in which 3 atoms move, but not in step, by 3.88, 1.18 and 1.18 Å, at 2.53 eV; one in which 3 atoms move, but not in step, by 2.40, 1.18 and 1.18 Å, at 2.83 eV. Of 23 candidate hops, 3 were followed to a saddle. As the potential relaxes them, without DFT, the hops that it followed to a saddle cross the crystal along b at 2.53 eV, which is at best an upper limit. That figure doesn't count as a value. Halfway along, and roughly relaxed by the potential in the smaller cell, one hop whose saddle wasn't reached lies at 3.37 eV. The search broke down there, so that is no result. Its band had its highest image at 4.71 eV when given up, which is no result either. The search was then repeated with PET-OMat as the potential. As the potential relaxes them, without DFT, the hops that it followed to a saddle cross the crystal in the bc plane at 1.72 eV, which fails a check and may be far off. That figure doesn't count as a value. Halfway along, and roughly relaxed by the potential in the smaller cell, one hop whose saddle wasn't reached lies at 0.28 eV. The search broke down there, so that is no result. Its band had its highest image at 2.86 eV when given up, which is no result either. Every barrier, place, length and energy here, but the perfect crystal's, comes from structures that the learned potential relaxed and DFT didn't. Fixed settings of the search for hops, unless a run says otherwise: BFGS relaxes the defect's forms to 0.015 eV/Å or for 150 steps, whichever comes first. Each hop is first relaxed halfway along, in up to 5 of the roomiest ways past the atoms in between. Only hops that may bear on a barrier, and a few more, get a band, by one of those ways. Another way gets one only if its middle lies below that band's top, so a lower way can be missed. A band starts with 5 to 9 images between its ends, and has springs of 1 eV/Å² and the improved tangent. FIRE moves it to 0.3 eV/Å or for 25 steps, and then, with its top image climbing and looser limits for the others, to 0.04 eV/Å or for 80 steps. A band that passes a resting place is split there. A top image that hasn't settled is then moved on its own, by BFGS. A hop is given up if its ends relax to other places, if over 0.12 eV/Å is left on its top image, or if an atom jumps over 2.2 Å between images. In a larger cell BFGS relaxes each form and saddle to 0.01 eV/Å or for 110 steps, with a saddle kept from moving along its unstable mode, or along its band if none is found. It counts as lost there if its fastest atom's distance to one of its 4 nearest neighbours changes by over 0.3 Å. Any band still running 120 minutes into the search is stopped, and so is any relaxation at 180 minutes. Fixed settings of the denser bands in PET-MAD: up to 12 hops that still have no saddle, and may decide the easiest path or the barrier that was asked for, get such bands from two starts, and keep the lower. Those have 7 to 35 images between their ends, whatever number the run has set, and springs of 5 eV/Å². FIRE moves them whole for up to 250 steps, and only then do their top images climb, by BFGS. They are given up 220 minutes into the search, and in this potential the search's other two limits on time are 180 minutes longer than usual. Within one search, any second potential only recalculates the energies, with no atom moved, and its figures aren't given here."]}, "run_times": {"this_calculation": ["The learned potential PET-MAD, relaxations and nudged elastic bands for an interstitial's hops, then single points of the smaller cell in PET-OMat (57 atoms, at least 3 paths, minima and saddles relaxed again with 225 atoms): 3.8 h on 16 vCPUs (AMD EPYC).", "The learned potential PET-OMat, relaxations and nudged elastic bands for an interstitial's hops, then single points of the smaller cell in PET-MAD (57 atoms, at least 8 paths, minima and saddles relaxed again with 225 atoms): 3.9 h on 16 vCPUs (AMD EPYC).", "Together these used 123 vCPU-hours."]}}